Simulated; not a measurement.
{"formula": "AgSc(SeO4)2", "space_group": "C2/m", "property": "band gap under pressure", "method": {"name": "r²SCAN, from cells of slightly less and more volume with the shape and atoms relaxed, at 0 K", "program": "dft", "known_error": "In our tests of r²SCAN on nine mostly stiff crystals without moments, the gap's dE/d ln V was on average 1.0 eV from the measured one and its dE/dP 7 meV per GPa, though a soft crystal's error per GPa can be many times that."}, "notes": ["The remaining notes are on the crystal's structure and ground state.", "r²SCAN puts Cu's and Ag's filled d levels too high, so such a compound's gap is typically 0.8 to 1.5 eV too narrow, and can close."], "caution": "Some of these results are doubtful; see the notes after them.", "structure": {"cell": {"a": 8.59, "b": 5.611, "c": 7.308, "beta": 91.4}, "sites": [["Ag", "2a", 0, 0, 0], ["Sc", "2c", 0, 0, 0.5], ["Se", "4i", 0.3531, 0, 0.2694], ["O", "4i", 0.233, 0, 0.4414], ["O", "4i", 0.2693, 0, 0.0695], ["O", "8j", 0.0337, 0.2614, 0.7061]], "relaxed_in": "r²SCAN", "starting_structure": "a calculated one, made by putting other elements into a structure from the Materials Project or the Crystallography Open Database and relaxing it with the learned potential PET-OMat"}, "values": {"gap_slope_with_pressure_meV_per_GPa": null, "gap_slope_with_log_volume_eV": null, "least_direct_gap_slope_with_log_volume_eV": null, "hydrostatic_bulk_modulus_GPa": 24.0}, "ground_state": {"method": "r²SCAN", "program": "dft", "energy_above_hull_meV_per_atom": 12, "band_gap_eV": 2.58, "magnetic_order": "none"}, "notes_on_the_results": {"notes": ["With 2% less and more volume (steps of 0.02 in ln V), and the shape and atoms relaxed, the pressure changes by +0.53 and −0.43 GPa, which is a bulk modulus of 24.0 GPa. Each 1% of volume changes a by 0.40%, b by 0.00% and c by 0.61%, and the angles too.", "The r²SCAN gap changes by +7 meV when squeezed and by +10 meV when stretched. Those make no single slope. The squeezed side alone gives a dE/d ln V of −0.34 eV and the stretched side 0.52, and neither counts as a result.", "The least direct gap changes by 0 meV when squeezed and by +16 meV when stretched. Those make no single slope. The squeezed side alone gives a dE/d ln V of −0.01 eV and the stretched side 0.82, and neither counts as a result."]}, "run_times": {"this_property": ["r²SCAN relaxation in a fixed cell, 9 runs (12 atoms, 240 k-points): from 8 s (1 step) to 29 s (5 steps) on 16 vCPUs (AMD EPYC), summing to 2.6 min.", "r²SCAN single point with band energies, 3 runs (12 atoms, 48 k-points, bands at 55 k-points): 15 to 16 s each on 4 vCPUs (AMD EPYC), summing to 47 s.", "Together these used 45 vCPU-minutes."]}}